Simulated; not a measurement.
{"formula": "La16Al13", "space_group": "P-62m", "property": "phonon-limited electrical resistivity", "method": {"name": "An attempt at harmonic phonons and their coupling to the electrons by linear response in r²SCAN, without spin–orbit coupling, and then at the Boltzmann equation, whose result our own script scales to the converged plasma energy", "program": "dft", "known_error": "In our tests it gave 0.35 to 1.6 times the measured resistivities of 37 compounds, and typically 0.85 times."}, "caution": "Some of these results are doubtful; see the notes after them.", "structure": {"cell": {"a": 9.184, "c": 11.231}, "sites": [["La", "3f", 0.263, 0, 0], ["La", "3g", 0.7712, 0, 0.5], ["La", "4h", "1/3", "2/3", 0.3364], ["La", "6i", 0.6116, 0, 0.1643], ["Al", "2c", "1/3", "2/3", 0], ["Al", "2e", 0, 0, 0.2371], ["Al", "3g", 0.4206, 0, 0.5], ["Al", "6i", 0.2849, 0, 0.2907]], "relaxed_in": "r²SCAN", "starting_structure": "a measured one from the Crystallography Open Database"}, "values": {"resistivity_300K_microohm_cm": null}, "ground_state": {"method": "r²SCAN", "program": "dft", "energy_above_hull_meV_per_atom": 5, "magnetic_order": "ferrimagnetic", "kind_of_order_is_decided_in_this_method": false}, "notes_on_the_results": {"notes": ["No value is given. The ground state has moments, which a run in PBEsol didn't keep, and this calculation is of the crystal without them.", "It is a semimetal or a poor metal, with a plasma energy of 1.1 eV in r²SCAN, whose few carriers depend too much on the functional and the mesh. The run's numbers follow all the same. They may be far off.", "The DFT code relaxed the crystal again in r²SCAN, where its volume is 0.4% smaller. Linear response gave its harmonic phonons and their coupling to the electrons, on a mesh that stands for a supercell 11 Å wide. The electrons' smearing of 0.4 eV, with which the phonons were calculated, can hide a weak charge-density wave. For the sums over the Fermi surface, the phonons and their coupling were interpolated onto a much denser mesh.", "By the Boltzmann equation, phonons give a perfect crystal 368 μΩ cm at 300 K, as the inverse of its mean conductivity. It is 611 in the plane of a and b, and 205 along c.", "Carriers, in r²SCAN: a plasma energy of 1.12 eV, 0.49 states per eV per atom at the Fermi level, and a root mean square speed of 0.17 × 10⁶ m/s. The plasma energy is a root mean square over directions. It is 0.825 in the plane of a and b, and 1.55 along c. The density of states is averaged over much less than 0.1 eV, and a mean over that range differs from it.", "Scattering: λ = 0.41, and λ_tr = 0.39 with each collision counted by how much it turns the current. Half of λ_tr comes from phonons under 9.1 meV. The lifetime, by Drude's formula, is 10.6 fs.", "In μΩ cm, the resistivity is 1207 λ_tr over the square of the plasma energy in eV, times 0.98 for how fully 300 K excites the phonons, and times 0.99 for the rest: the current favours the states that scatter least, and the bands change within kT of the Fermi level. With only the temperature and the phonons' excitation changed, as in Ziman's formula, it rises by 0.347% per K at 300 K, and falls to 75.8 μΩ cm at 77 K, where that formula errs high. Half of the resistivity at 77 K comes from phonons under 8.3 meV.", "The mean free path, weighted by the current, is 1.82 nm. That is so short that a real crystal's resistivity would begin to saturate, below this value. A square wire 8 nm wide along c, the best of three directions at right angles, would have 230 μΩ cm, if its walls scatter every electron diffusely. Wires in other directions may differ: in our two tests on cubic metals, they gave up to 7% more in NiAl, and about twice as much in ReO₃.", "By Drude's formula, the resistivity is scaled from the plasma energy on the Fermi surface's mesh to the converged one. The mean free path isn't scaled, and its change with the mesh isn't given. With an eighth of the points on the mesh for the Fermi surface, the resistivity comes out within 1%, and the wire's differs by 1%. The full mesh's density of states is within 3% of the converged one. The phonons' own mesh wasn't refined. At q = (0, 0, 0.5) and q = (0.5, 0, 0.5) in the reciprocal axes of the cell that is given, where a distortion would double the primitive cell, the phonons are merely interpolated, so an instability there could be missed.", "The remaining notes are on the crystal's structure and ground state.", "The magnetic order is undecided, since the lowest states are too close to rank with confidence. DFT often gives a metal weak moments that the real one lacks, so this one's may not be real."]}, "run_times": {"this_property": ["r²SCAN single point (29 atoms, 18 k-points): 34 s on 4 vCPUs (Intel Xeon).", "r²SCAN single point (29 atoms, 180 k-points): 17 s on 16 vCPUs (AMD EPYC).", "r²SCAN relaxation (29 atoms, 4×4×4 k-mesh, 4 steps): 14 s on 16 vCPUs (AMD EPYC).", "r²SCAN DFPT electron–phonon coupling with its ground state, Boltzmann resistivity and Eliashberg equations (29 atoms, 108 k-points, 4-point q-mesh, 2,048-point fine k- and q-mesh): 98 min on 60 vCPUs (Intel Xeon).", "Together these used 99 vCPU-hours."]}}